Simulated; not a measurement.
{"formula": "Ba2SrGa2Sn2", "space_group": "Immm", "property": "orbital make-up of the electronic states", "method": {"name": "r²SCAN, with Löwdin's projections of the states", "program": "our DFT code", "known_error": "In our tests on 61 crystals, our DFT code and VASP agreed within 0.05 eV on a centre and 1 point on a share nine times in ten, but another choice of orbitals often changes a share by 10 to 60% of itself, and typically moves a centre by 0.1 eV, or by 0.3 for an early metal's d and 0.7 for a metal's p."}, "notes": ["Our DFT code projects the states on free atoms' orbitals, made orthogonal by Löwdin's method, and our own script averages over energy, so counts and shares are approximate.", "A shell's centre is the mean energy of the middle 80% of its filled states, over all its element's atoms, and its marks are the means around their 10% and 90% points. Its count includes its share of the bonds, so a formally empty shell has one too.", "Energies are from the Fermi level, and states are counted down to −17 eV. A shell may have gaps between its marks, so its centre is a mean and needn't be a level. Weight in a distant band can pull a mark far out, and the centre too.", "Densities of states are of both spins, and are converged to about 5%, except beside narrow peaks and in dips. Those at the Fermi level are averaged over about 0.1 eV, so beside a steep edge they take in its tail.", "The rest of the states lies in shells that aren't named, such as most elements' outer s, or in no orbital, as between the atoms. Most metals' empty p shells aren't projected on, so their neighbours' counts and shares take in part of that weight.", "The empty d shells of Ba and Sr are projected on for the shares, and not for the counts.", "The d shells of Ba and Sr are wide enough to take in part of the neighbours' states, so their weight at the Fermi level can be too high.", "These states are calculated without spin–orbit coupling, which would split Ba 5p and Sn 5p."], "values": {"filled_shells": {"Ba 5p": {"electrons_per_atom": 6.0, "centre_eV": -14.26, "lower_mark_eV": -14.4, "upper_mark_eV": -14.1}, "Ga 4s": {"electrons_per_atom": 1.2, "centre_eV": -6.75, "lower_mark_eV": -8.9, "upper_mark_eV": -3.4}, "Ga 4p": {"electrons_per_atom": 2.6, "centre_eV": -2.71, "lower_mark_eV": -7.4, "upper_mark_eV": -0.8}, "Sn 5s": {"electrons_per_atom": 1.5, "centre_eV": -7.24, "lower_mark_eV": -8.8, "upper_mark_eV": -4.1}, "Sn 5p": {"electrons_per_atom": 3.6, "centre_eV": -1.9, "lower_mark_eV": -5.1, "upper_mark_eV": -0.9}}, "states_at_the_fermi_level_per_eV_per_atom": 0.29, "mean_states_per_eV_per_atom_in_ranges_from_the_fermi_level": {"−1.5 to 0 eV": 0.55, "−0.3 to 0 eV": 0.26, "0 to 0.3 eV": 0.31, "0 to 1.5 eV": 0.59}, "shares_at_the_fermi_level_percent": {"Ba 5d": 41, "Ga 4p": 19, "Sr 4d": 18, "Sn 5p": 12, "Ga 4s": 4, "the rest": 6}, "states_at_the_fermi_level_per_eV_per_atom_of_its_element": {"Ba 5d": 0.41, "Sr 4d": 0.36, "Ga 4s": 0.036, "Ga 4p": 0.19, "Sn 5s": 0.004, "Sn 5p": 0.12}}, "structure": {"cell": {"a": 4.558, "b": 5.09, "c": 20.394}, "sites": [["Ba", "4i", 0, 0, 0.1801], ["Sr", "2b", 0, 0.5, 0.5], ["Ga", "4j", 0.5, 0, 0.4412], ["Sn", "4i", 0, 0, 0.3673]], "relaxed_in": "r²SCAN", "starting_structure": "a calculated one from the Open Quantum Materials Database"}, "ground_state": {"method": "r²SCAN", "program": "our DFT code", "energy_above_hull_meV_per_atom": 26, "magnetic_order": "none"}, "notes_on_the_results": {"notes": ["Within 1.5 eV of the Fermi level the density of states, per eV and atom and averaged over about 0.1 eV, is highest (1.10) at −1.25 eV. It stays above half of that from −2.38 to −0.78 eV, which reaches beyond those 1.5 eV. Within 1.5 eV of the Fermi level it is lowest (0.16) at −0.35 eV."]}, "run_times": {"this_property": ["Our DFT code, r²SCAN single point with density of states, 2 runs (7 atoms, 8×8×8 k-mesh, 15×15×15 k-mesh for the density of states): 42 to 48 s each on 16 vCPUs (AMD EPYC).", "Of these, the runs added for the analysis of the shells (methods run: r²SCAN) used 11 vCPU-minutes.", "Of these, the runs added for the analysis of the Fermi level (methods run: r²SCAN) used 13 vCPU-minutes.", "A calculation may also rest on runs that weren't added for it."]}}